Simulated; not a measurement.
{"formula": "Ca2CuO2F2", "space_group": "I4/mmm", "property": "lattice thermal conductivity", "of": {"temperature_K": 600}, "method": {"name": "the phonons' Boltzmann equation with three-phonon, four-phonon and isotope scattering but none by spins, and wave-like tunnelling between branches, on forces from r²SCAN", "program": "The DFT code, phono3py 4.13 and FourPhonon 1.3, with our own scripts for the force constants", "known_error": "In our test of r²SCAN near 300 K on 7 crystals with such strongly damped phonons, it was typically a factor of 1.4 from the measured value, and mostly too low. None of those was a metal or a magnet, or held hydrogen."}, "notes": ["The crystal is taken as perfectly ordered, and any mixing of its elements on one kind of site, as in a solid solution, would usually lower the conductivity, and greatly if their masses differ widely.", "The conductivity is a mean over directions, for the perfect lattice as it is at 0 K, whether or not that survives to this temperature.", "The force constants were fitted to the forces in 50 randomly displaced supercells, without the long-range forces of Born charges, for which the crystal's gap in r²SCAN is too narrow.", "The strongest bonds set the cubic forces' share, which says little of a loosely held atom.", "The carriers' medians are weighted by the heat that each mode carries, and that of the free path needn't be the product of the other two. These medians follow whichever modes still carry the heat, so more scattering can raise them.", "Branches are counted from the lowest at each wavevector.", "The phonons' mesh has 1,690 wavevectors, and a listed mode's share of the heat is that of all its equivalent wavevectors together. The modes nearest Γ also stand for the longer waves that the mesh misses, so their shares, and those of the lowest frequencies, depend on the mesh. The four-phonon rates are sampled at random, so the lifetime and share of a mode that is scattered mostly that way can be far off.", "Tunnelling between branches is in the conductivity, and is left out of the shares of the heat and of the medians.", "The heat capacity and the diffusivity too are the vibrations' alone.", "Wavevectors q are in the reciprocal axes of the conventional cell.", "The remaining notes are on the crystal's structure and ground state.", "r²SCAN can choose the wrong magnetic order, or give one to a crystal that really has none."], "caution": "Some of these results are doubtful; see the notes after them.", "structure": {"cell": {"a": 3.839, "c": 11.778}, "sites": [["Ca", "4e", 0, 0, 0.365], ["Cu", "2a", 0, 0, 0], ["O", "4c", 0, 0.5, 0], ["F", "4d", 0, 0.5, 0.25]], "relaxed_in": "r²SCAN", "starting_structure": "a calculated one, made by putting other elements into a structure from the Materials Project or the Crystallography Open Database and relaxing it with the learned potential PET-OMat"}, "values": {"conductivity_W_per_m_K": 3.8, "conductivity_by_axis_W_per_m_K": {"a": 4.4, "b": 4.4, "c": 2.7}, "isotopically_pure_conductivity_W_per_m_K": 3.8, "conductivity_in_100_nm_grains_W_per_m_K": 3.3, "conductivity_by_axis_within_one_100_nm_grain_W_per_m_K": {"a": 3.8, "b": 3.8, "c": 2.5}, "frequency_below_which_heat_is_carried_in_100_nm_grains_cm-1": {"50%": 141, "90%": 318}, "percent_of_heat_by_the_lowest_three_branches_in_100_nm_grains": 54, "lattice_thermal_diffusivity_mm2_per_s": 1.2, "isochoric_heat_capacity_MJ_per_m3_K": 3.2, "heat_carriers": {"median_free_path_nm": 4.2, "median_speed_km_per_s": 3.9, "median_lifetime_ps": 1.1, "percent_of_heat_capacity_that_carries_half_the_heat": 2.2}, "frequency_below_which_heat_is_carried_cm-1": {"50%": 117, "90%": 302}, "percent_of_heat_by_frequency_cm-1": {"0 to 50": 21, "50 to 100": 24, "100 to 150": 17, "150 to 200": 13, "200 to 250": 9, "250 to 300": 7, "300 to 350": 3, "350 to 400": 1, "400 to 450": 1, "450 to 500": 1, "over 500": 5}, "percent_of_heat_by_branch": {"1": 12, "2": 29, "3": 19, "4": 5, "5": 4, "6": 3, "7 to 21": 27}, "modes_that_carry_the_most_heat": [{"branch": 2, "at": "q = (1/13, 0, 0)", "equivalent_wavevectors": 4, "frequency_cm-1": 33, "speed_km_per_s": 4.9, "lifetime_ps": 49, "percent_of_heat": 8.6}, {"branch": 3, "at": "q = (1/13, 0, 0)", "equivalent_wavevectors": 4, "frequency_cm-1": 49, "speed_km_per_s": 7.2, "lifetime_ps": 6.8, "percent_of_heat": 2.5}, {"branch": 2, "at": "q = (1/13, 0, 1/5)", "equivalent_wavevectors": 8, "frequency_cm-1": 38, "speed_km_per_s": 4.5, "lifetime_ps": 10.0, "percent_of_heat": 2.3}, {"branch": 1, "at": "q = (1/13, 0, 1/5)", "equivalent_wavevectors": 8, "frequency_cm-1": 38, "speed_km_per_s": 4.6, "lifetime_ps": 8.7, "percent_of_heat": 2.1}, {"branch": 3, "at": "q = (1/13, 1/13, 0)", "equivalent_wavevectors": 4, "frequency_cm-1": 76, "speed_km_per_s": 7.9, "lifetime_ps": 5.5, "percent_of_heat": 2.0}, {"branch": 3, "at": "q = (1/13, 1/13, 1/5)", "equivalent_wavevectors": 8, "frequency_cm-1": 79, "speed_km_per_s": 7.5, "lifetime_ps": 3.4, "percent_of_heat": 2.0}, {"branch": 3, "at": "q = (1/13, 0, 1/5)", "equivalent_wavevectors": 8, "frequency_cm-1": 55, "speed_km_per_s": 6.5, "lifetime_ps": 3.0, "percent_of_heat": 1.5}, {"branch": 2, "at": "q = (2/13, 0, 1/5)", "equivalent_wavevectors": 8, "frequency_cm-1": 67, "speed_km_per_s": 4.5, "lifetime_ps": 7.7, "percent_of_heat": 1.4}], "heat_capacity_weighted_anharmonic_linewidth_percent_of_frequency": 7.0, "cubic_forces_at_classical_thermal_displacements_percent_of_harmonic": 26, "four_phonon_percent_of_heat_carrying_phonons_scattering": 20, "tunnelling_percent_of_conductivity": 19}, "ground_state": {"method": "r²SCAN", "program": "dft", "energy_above_hull_meV_per_atom": 13, "magnetic_order": "antiferromagnetic"}, "notes_on_the_results": {"notes": ["The forces are those of the antiferromagnetic state that was calculated, at 0 K. Its spins then have less symmetry than the crystal, so the fit averages the force constants over their domains, and misses the harmonic forces by 1.4%. Heat that the spins carry is left out, and so is their scattering of phonons. That scattering would lower the lattice's part, above all where the spins are disordered. In our test at 300 K, MnF₂, MnO and MnTe, and NiO and Fe₂O₃ with a U, came out at 0.7 to 1.4 times their measured conductivities, but Cr₂O₃ at 3.4 times.", "The conductivity would be 25% higher without four-phonon scattering, and unchanged in the relaxation-time approximation.", "Our own correction for the longest sound waves, which phono3py's mesh samples poorly, gives 8% of the conductivity.", "The grains' walls are taken to scatter every phonon. The conductivity in grains includes 0.72 W/(m K) of tunnelling, which was calculated again with the walls' scattering added to the modes' widths. The values by axis within one grain include tunnelling.", "Tunnelling isn't calculated again for the mean values without four-phonon scattering and with one isotope of each element, but is held at 0.72 W/(m K).", "By the fitted force constants, the lowest optical mode at Γ is 149 cm⁻¹, moving the atoms mostly perpendicular to c, with 37% of its kinetic energy on Cu, 36% on F, 14% on O and 13% on Ca; and the lowest mode of the waves that double the cell, at the zone-boundary point q = (0, 0, 1), is 79 cm⁻¹, moving the atoms mostly perpendicular to c, with 52% of its kinetic energy on Cu, 25% on O and 22% on Ca. A mode can be low because its atoms are heavy, so these shares needn't show which atom is held most loosely.", "At 600 K its phonons are strongly damped. Heat then also shifts their frequencies, which is left out, and can change the value by a third or more.", "A separate calculation of its harmonic spectrum, by frozen waves, found no imaginary mode at its own wavevectors.", "The remaining notes are on the crystal's structure and ground state.", "Without a U, the gap in r²SCAN of a compound with moments on an open d shell can be several times too narrow."]}, "run_times": {"this_property": ["Drawing of randomly displaced supercells: 2 s on 4 vCPUs (AMD EPYC).", "r²SCAN single point, 54 runs (spin-polarised): from 33 s (56 atoms, 24 k-points) to 2.2 min (70 atoms, 54 k-points) on 16 vCPUs (AMD EPYC), summing to 54 min.", "phono3py and FourPhonon, phonon Boltzmann transport with three-phonon scattering and randomly sampled four-phonon processes, after a fit of force constants to given forces (7 atoms, 1,690 three-phonon q-points): 4.0 min on 16 vCPUs (Intel Xeon).", "Together these used 15 vCPU-hours."]}}